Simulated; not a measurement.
{"formula": "CuCN2", "space_group": "Cmcm", "property": "Raman spectrum", "method": {"name": "harmonic modes at Γ, from force constants by displacements in r²SCAN+rVV10", "program": "The DFT code, with our own scripts for the modes and their symmetries", "known_error": "In our tests on 11 magnets with a gap, ten of them with a U, half of 62 measured Raman lines were met within 1.2%, and nine in ten within 3.8%."}, "notes": ["Only a few kinds of bond are examined in naming a mode's motion, so it may also stretch others.", "Scattering by magnons is left out.", "The remaining notes are on the crystal's structure and ground state.", "A non-collinear magnetic order, of which none was calculated, may be lower.", "Without a U, the gap in r²SCAN+rVV10 of a compound with moments on an open d shell can be several times too narrow.", "r²SCAN+rVV10 can choose the wrong magnetic order, or give one to a crystal that really has none."], "caution": "Some of these results are doubtful; see the notes after them.", "values": {"lines_allowed_by_symmetry": 9, "strongest_line_cm-1": null, "strongest_line_percent_of_area": null, "strongest_line_efficiency_1e-9_per_cm_per_sr": null, "total_efficiency_1e-9_per_cm_per_sr": null, "lines": [{"frequency_cm-1": 161, "symmetry": "B3g", "kinetic_energy_and_motion": "N 95%; turns CN₂ groups"}, {"frequency_cm-1": 197, "symmetry": "Ag", "kinetic_energy_and_motion": "N 66%, C 34%; shifts CN₂ groups"}, {"frequency_cm-1": 231, "symmetry": "B1g", "kinetic_energy_and_motion": "N 58%, C 42%; shifts CN₂ groups"}, {"frequency_cm-1": 287, "symmetry": "B2g", "kinetic_energy_and_motion": "N 100%; turns CN₂ groups"}, {"frequency_cm-1": 382, "symmetry": "B3g", "kinetic_energy_and_motion": "N 77%, C 23%; shifts CN₂ groups"}, {"frequency_cm-1": 588, "symmetry": "Ag", "kinetic_energy_and_motion": "C 66%, N 34%; bends CN₂ groups"}, {"frequency_cm-1": 660, "symmetry": "B1g", "kinetic_energy_and_motion": "C 58%, N 42%; turns CN₂ groups"}, {"frequency_cm-1": 1322, "symmetry": "Ag", "kinetic_energy_and_motion": "N 100%; stretches C–N symmetrically"}, {"frequency_cm-1": 2042, "symmetry": "B3g", "kinetic_energy_and_motion": "C 72%, N 28%; stretches C–N antisymmetrically"}], "optical_modes_by_where_symmetry_allows_them": {"Raman": "3Ag + 2B1g + B2g + 3B3g", "infrared": "4B1u + 4B2u + 2B3u", "neither Raman nor infrared": "2Au"}}, "structure": {"cell": {"a": 2.965, "b": 6.095, "c": 9.386}, "sites": [["Cu", "4a", 0, 0, 0], ["C", "4c", 0, 0.3885, 0.25], ["N", "8f", 0, 0.3807, 0.1195]], "relaxed_in": "r²SCAN+rVV10", "starting_structure": "a measured one from the Crystallography Open Database"}, "ground_state": {"method": "r²SCAN+rVV10", "program": "dft", "energy_above_hull_meV_per_atom": 288, "magnetic_order": "antiferromagnetic"}, "notes_on_the_results": {"notes": ["The lines' areas aren't calculated. The DFT code gives a magnet's only in a GGA, and in PBEsol without a U this one has no gap, or almost none.", "The lowest frequency is too near zero to tell whether the crystal would distort, since for such a vibration a real one under 20 cm⁻¹ can't be told from an imaginary one.", "In its harmonic spectrum, by frozen waves, a mode at Γ or on the zone's boundary is too soft, beside the calculation's noise, to be sure of its frequency or that it's real."]}, "run_times": {"this_property": ["r²SCAN+rVV10 finite-difference Γ-point phonons with their ground state, 2 runs (16 atoms, spin-polarised): 6.1 min (216 k-points) and 16 min (960 k-points) on 16 vCPUs (Intel Xeon).", "PBEsol single point (16 atoms, 60 k-points, spin-polarised): 25 s on 4 vCPUs (Intel Xeon).", "Together these used 5.8 vCPU-hours."]}}